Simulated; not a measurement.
{"formula": "Sc2Cu2Ga", "space_group": "P4/mbm", "property": "electric field gradients and quadrupole couplings", "method": {"name": "r²SCAN", "program": "dft", "known_error": "In our tests on 74 crystals, 83 quadrupole couplings of various elements lay typically 10% from the measured ones, and within 25% four times in five, though small ones can be far off."}, "notes": ["The gradients are for atoms at rest. Vzz is the tensor's principal value of largest size. A coupling is the size of eQVzz/h, for the isotope's tabulated quadrupole moment Q (Stone, IAEA, INDC(NDS)-0833, 2021)."], "caution": "Some of these results are doubtful; see the notes after them.", "structure": {"cell": {"a": 6.928, "c": 3.49}, "sites": [["Sc", "4g", 0.1725, 0.6725, 0], ["Cu", "4h", 0.3746, 0.8746, 0.5], ["Ga", "2b", 0, 0, 0.5]], "relaxed_in": "r²SCAN", "starting_structure": "a calculated one from the Alexandria database"}, "values": {"sites": {"Sc": {"Vzz_1e21_V_per_m2": -2.46, "asymmetry": 0.75, "isotope": "45Sc", "quadrupole_coupling_size_MHz": 13.1, "highest_NQR_line_MHz": 2.64}, "Cu": {"Vzz_1e21_V_per_m2": 3.37, "asymmetry": 0.81, "Vzz_axis": "along c", "isotope": "63Cu", "quadrupole_coupling_size_MHz": 17.9, "highest_NQR_line_MHz": 9.88}, "Ga": {"Vzz_1e21_V_per_m2": 6.18, "asymmetry": 0.0, "isotope": "69Ga", "quadrupole_coupling_size_MHz": 25.5, "highest_NQR_line_MHz": 12.8}}}, "ground_state": {"method": "r²SCAN", "program": "dft", "energy_above_hull_meV_per_atom": 47, "magnetic_order": "none"}, "notes_on_the_results": {"notes": ["By Löwdin's projections, Cu's d orbitals hold 9.67 electrons, and dxy + dx²−y² − (dxz + dyz)/2 − dz² is +0.01, with z along the axis of Vzz. These counts move charge from anions to cations, so they compare only between sites with like neighbours, and to about 0.03 electron. A positive imbalance makes Vzz more positive, but uneven p orbitals, which aren't counted, often outweigh it.", "At Sc and Ga, a coarser mesh of k-points may change the gradient by up to a quarter, or by 0.04 × 10²¹ V/m² where it is small.", "Where the asymmetry is near 1, Vzz's sign and axis say little."]}, "run_times": {"this_property": ["r²SCAN single point with electric field gradients (10 atoms, 2,352 k-points): 19 s on 16 vCPUs (AMD EPYC).", "r²SCAN single point with electric field gradients (10 atoms, 1,152 k-points): 35 s on 4 vCPUs (AMD EPYC).", "r²SCAN single point (10 atoms, 504 k-points): 26 s on 4 vCPUs (AMD EPYC).", "Together these used 9.1 vCPU-minutes."]}}